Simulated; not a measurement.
{"formula": "In2Se3", "space_group": "C2/m", "property": "refractive index and optical absorption", "method": {"name": "r²SCAN+rVV10 by independent particles, moved to HSE06's gap, without excitons, local fields, phonons or spin–orbit coupling", "program": "dft", "known_error": "In our tests on 54 crystals with direct gaps over 1.2 eV, it missed the refractive index measured below the gap by 3% on average, while Abbe numbers were about a quarter too high, and absorption near the edge was often only half the measured."}, "notes": ["Local fields would lower the index and the absorption most for light polarised perpendicular to its layers. In our tests on four layered semiconductors, that index less the one within the layers was 0.2 to 0.6 too high, so a large birefringence may be half the real one, and a small one many times too small or of the wrong sign."], "caution": "The crystal's structure or ground state is in some doubt; see the notes after the results.", "values": {"refractive_index_at_long_wavelengths": 2.84, "electronic_permittivity": 8.05, "refractive_index_at_589_nm": 3.29, "refractive_index_at_589_nm_by_polarisation": {"at 11° from a": 2.91, "along b": 3.34, "at 15° from c": 3.6}, "birefringence_at_long_wavelengths": 0.261, "birefringence_at_589_nm": 0.699, "abbe_number": null, "onset_of_direct_absorption_at_1_per_μm_eV": 1.08, "onset_above_band_gap_eV": 0.18, "onset_of_direct_absorption_at_10_per_μm_eV": 2.12, "direct_absorption_at_589_nm_per_μm": 9.3, "efficiency_of_an_ideal_solar_cell_0.5_μm_thick_by_direct_absorption_percent": 23.4}, "measured": ["Measured on In2Se3 (phase not stated): electronic permittivity 9.53."], "structure": {"cell": {"a": 13.547, "b": 3.975, "c": 10.631, "beta": 93.9}, "sites": [["In", "4i", 0.0727, 0, 0.311], ["In", "4i", 0.3386, 0, 0.1126], ["Se", "4i", 0.1208, 0, 0.7263], ["Se", "4i", 0.1413, 0, 0.0725], ["Se", "4i", 0.355, 0, 0.571]], "relaxed_in": "r²SCAN+rVV10", "starting_structure": "a calculated one from the Alexandria database"}, "ground_state": {"method": "r²SCAN+rVV10", "program": "dft", "energy_above_hull_meV_per_atom": 85, "magnetic_order": "none"}, "notes_on_the_results": {"notes": ["Every transition is moved up by 0.42 eV, which makes the least direct gap 1.01 eV, as in HSE06. The band gap in HSE06 is 0.91 eV, and without phonons nothing is absorbed between the two.", "The transition across r²SCAN+rVV10's least direct gap, at Γ, is allowed: its Kane energy 2|p|²/m is 1.83 eV, as a mean over polarisations.", "Some polarisation reaches 1 per μm at 1.02 eV, and at 1.92 eV all of them do, a spread of 0.90 eV. The first polarisation lies at 40° from a and the last along b, 90° apart.", "Up to 8 eV, the mean ε₂, smoothed by 0.1 eV, has peaks of 8.2 at 3.9 eV and 9.8 at 6.0 eV.", "Light of 589 nm lies above the direct gap, so the index there is the real part of a complex one, which we haven't tested and which can change fast with the wavelength. The mean index doesn't rise from 656 nm to 486, where it is 3.25 and 3.16, so it has no Abbe number.", "Sunlight (AM1.5G) offers 52.1 mA/cm² above the band gap of 0.91 eV, of which a film 500 nm thick on a mirror, with no reflection at its front, absorbs 41.5 by direct transitions. With only the radiative loss of a perfect absorber with that gap, a film's efficiency would be 23.4%.", "The onsets share the error of HSE06's gap. In our tests on 27 semiconductors to which it gave under 1 eV, HSE06 missed the measured gap by 0.2 eV on average.", "The remaining notes are on the crystal's structure and ground state.", "The crystal lies 85 meV per atom above another structure of this formula, one built by analogy with a form of In₂S₃, in space group I4_1/amd.", "Another structure of this formula, a measured one (COD 2106380) in space group P6_1, lies 81 meV per atom below the crystal.", "In r²SCAN+rVV10, a gap as narrow as this crystal's is often half the real one, or less."]}, "run_times": {"this_property": ["HSE06 single point with band energies (10 atoms, 60 k-points, bands at 3 k-points): 38 s on 16 vCPUs (Intel Xeon).", "r²SCAN+rVV10 single point with independent-particle optics (10 atoms, 120 k-points, 60-point k-mesh for the optics, 125 bands, k·p interpolation between the k-points): 1.8 min on 4 vCPUs (Intel Xeon).", "r²SCAN+rVV10 single point with independent-particle optics (10 atoms, 120 k-points, 1 k-point for the optics, 17 empty bands): 58 s on 4 vCPUs (Intel Xeon).", "Together these used 21 vCPU-minutes."]}}